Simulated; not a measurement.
{"material": "amorphous Sc₀.₉Zn₀.₁O₁.₄₅ on GaN", "family": "amorphous insulators on GaN and silicon carbide", "design": {"channel": "GaN", "host": "Sc", "guest": "Zn", "share": 0.1, "nitrogen": 0}, "what": "one periodic stack of amorphous Sc₀.₉Zn₀.₁O₁.₄₅ and GaN(0001), with two interfaces", "formula": "Ga120Sc42Zn5H18N120O77", "method": "Quenched from the melt with the learned potential PET-MAD, and partly relaxed in r²SCAN with the channel's inner planes held. The barriers use this stack's line-up, HSE06 edges for the channel, and dielectric-dependent PBE0 edges for the vibrating glass. The channel is two mirrored halves, whose backs are capped with hydrogen and face each other across a gap.", "check_against_measurements": {"summary": "Barriers for holes were compared with 18 photoemission values from three groups, mostly of simple oxides on GaN. A change of insulator within one group's values was 0.63 eV off, against 1.03 eV for predicting no change, but among the metal oxides alone it was hardly better than predicting no change. Barriers for electrons failed the same check (1.6 eV off, no better than no change), and oxynitrides, the interface's own dipole and the other properties are unchecked.", "properties": {"barrier for holes": {"bar": "missed, with an error in a change of 0.63 eV, where 0.5 was allowed and predicting no change gives 1.03", "least_change_taken_as_resolved": "0.65 eV"}}, "failed": {"barrier for electrons": "an error in a change of 1.63 eV, against a bar of 0.50 and 1.60 for predicting no change"}}, "known_limit": "Against 12 measured cases on GaN and SiC, ten of this method's conduction edges were within about 0.8 eV, as often high as low. MgO's was about 3 eV too low, and that of an oxide of Al and Ti 1.5 eV too high. So a change in the barrier for electrons between insulators was no better than predicting none.", "caveats": ["By our own rule, a cell is partly crystallised if its cations' strongest Bragg peak is over half a perfect crystal's. Glassy ones have 0.15 to 0.4 of it, and some lie between.", "The hybrid's gaps of these glasses can miss those of real films by about 2 eV either way. Silica's is 9.9 eV against a measured 8.9 (Afanas'ev and Stesmans, 2000), and MgO's barriers on GaN are 2.3 eV for holes and 0.1 for electrons, against a measured 1.2 and 2.8 (Supardan and colleagues, 2019)."], "quench_ps": 13.8, "partly_crystallised": false, "strongest_bragg_peak_of_the_cations": 0.291, "barriers_ev": {"electrons": 1.765, "holes": 0.849}, "r2scan_gap_at_one_k_point_ev": 2.417, "largest_force_left_ev_angstrom": 0.113, "structure_from_learned_potential": {"lattice_angstrom": [[9.567, 5.524, 0.0], [-9.567, 5.524, 0.0], [0.0, 0.0, 46.72]], "sites_fractional": [["Ga", 0.0024, 0.5068, 0.6002], ["Ga", 0.1702, 0.8386, 0.6004], ["Ga", 0.0041, 0.0034, 0.6011], ["Ga", 0.1702, 0.3367, 0.5989], ["Ga", 0.338, 0.6719, 0.6001], ["Ga", 0.3351, 0.1696, 0.6004], ["Ga", 0.5033, 0.5052, 0.6004], ["Ga", 0.6707, 0.8401, 0.6007], ["Ga", 0.5051, 0.0052, 0.6003], ["Ga", 0.6691, 0.339, 0.6011], ["Ga", 0.8362, 0.6703, 0.6012], ["Ga", 0.8368, 0.1716, 0.6], ["N", 0.1705, 0.6715, 0.5869], ["N", 0.3378, 0.0045, 0.5869], ["N", 0.1688, 0.1687, 0.5866], ["N", 0.3369, 0.5047, 0.5866], ["N", 0.5052, 0.8395, 0.5864], ["N", 0.5011, 0.3374, 0.5869], ["N", 0.6699, 0.6721, 0.5874], ["N", 0.8381, 0.0049, 0.5871], ["N", 0.6703, 0.1728, 0.587], ["N", 0.8346, 0.5039, 0.5869], ["N", 0.0022, 0.8354, 0.5869], ["N", 0.0031, 0.3389, 0.5867], ["Ga", 0.1673, 0.6674, 0.5451], ["Ga", 0.334, 0.0005, 0.545], ["Ga", 0.1668, 0.1663, 0.5449], ["Ga", 0.3341, 0.5009, 0.5448], ["Ga", 0.501, 0.8343, 0.5449], ["Ga", 0.5001, 0.3337, 0.5451], ["Ga", 0.6672, 0.6674, 0.5453], ["Ga", 0.8341, 0.0004, 0.5452], ["Ga", 0.667, 0.1676, 0.5451], ["Ga", 0.8333, 0.5005, 0.5451], ["Ga", 0.0001, 0.8333, 0.5452], ["Ga", 0.0002, 0.3341, 0.5449], ["N", 0.0, 0.5, 0.5313], ["N", 0.1667, 0.8333, 0.5313], ["N", 0.0, 0.0, 0.5313], ["N", 0.1667, 0.3333, 0.5313], ["N", 0.3333, 0.6667, 0.5313], ["N", 0.3333, 0.1667, 0.5313], ["N", 0.5, 0.5, 0.5313], ["N", 0.6667, 0.8333, 0.5313], ["N", 0.5, 0.0, 0.5313], ["N", 0.6667, 0.3333, 0.5313], ["N", 0.8333, 0.6667, 0.5313], ["N", 0.8333, 0.1667, 0.5313], ["Ga", 0.0, 0.5, 0.4894], ["Ga", 0.1667, 0.8333, 0.4894], ["Ga", 0.0, 0.0, 0.4894], ["Ga", 0.1667, 0.3333, 0.4894], ["Ga", 0.3333, 0.6667, 0.4894], ["Ga", 0.3333, 0.1667, 0.4894], ["Ga", 0.5, 0.5, 0.4894], ["Ga", 0.6667, 0.8333, 0.4894], ["Ga", 0.5, 0.0, 0.4894], ["Ga", 0.6667, 0.3333, 0.4894], ["Ga", 0.8333, 0.6667, 0.4894], ["Ga", 0.8333, 0.1667, 0.4894], ["N", 0.1667, 0.6667, 0.4757], ["N", 0.3333, 1.0, 0.4757], ["N", 0.1667, 0.1667, 0.4757], ["N", 0.3333, 0.5, 0.4757], ["N", 0.5, 0.8333, 0.4757], ["N", 0.5, 0.3333, 0.4757], ["N", 0.6667, 0.6667, 0.4757], ["N", 0.8333, 1.0, 0.4757], ["N", 0.6667, 0.1667, 0.4757], ["N", 0.8333, 0.5, 0.4757], ["N", 0.0, 0.8333, 0.4757], ["N", 1.0, 0.3333, 0.4757], ["Ga", 0.1667, 0.6667, 0.4338], ["Ga", 0.3333, 1.0, 0.4338], ["Ga", 0.1667, 0.1667, 0.4338], ["Ga", 0.3333, 0.5, 0.4338], ["Ga", 0.5, 0.8333, 0.4338], ["Ga", 0.5, 0.3333, 0.4338], ["Ga", 0.6667, 0.6667, 0.4338], ["Ga", 0.8333, 1.0, 0.4338], ["Ga", 0.6667, 0.1667, 0.4338], ["Ga", 0.8333, 0.5, 0.4338], ["Ga", 0.0, 0.8333, 0.4338], ["Ga", 1.0, 0.3333, 0.4338], ["N", 0.0, 0.5, 0.4201], ["N", 0.1667, 0.8333, 0.4201], ["N", 0.0, 0.0, 0.4201], ["N", 0.1667, 0.3333, 0.4201], ["N", 0.3333, 0.6667, 0.4201], ["N", 0.3333, 0.1667, 0.4201], ["N", 0.5, 0.5, 0.4201], ["N", 0.6667, 0.8333, 0.4201], ["N", 0.5, 0.0, 0.4201], ["N", 0.6667, 0.3333, 0.4201], ["N", 0.8333, 0.6667, 0.4201], ["N", 0.8333, 0.1667, 0.4201], ["Ga", 0.0, 0.5, 0.3782], ["Ga", 0.1667, 0.8333, 0.3782], ["Ga", 0.0, 0.0, 0.3782], ["Ga", 0.1667, 0.3333, 0.3782], ["Ga", 0.3333, 0.6667, 0.3782], ["Ga", 0.3333, 0.1667, 0.3782], ["Ga", 0.5, 0.5, 0.3782], ["Ga", 0.6667, 0.8333, 0.3782], ["Ga", 0.5, 0.0, 0.3782], ["Ga", 0.6667, 0.3333, 0.3782], ["Ga", 0.8333, 0.6667, 0.3782], ["Ga", 0.8333, 0.1667, 0.3782], ["N", 0.1667, 0.6667, 0.3645], ["N", 0.3333, 1.0, 0.3645], ["N", 0.1667, 0.1667, 0.3645], ["N", 0.3333, 0.5, 0.3645], ["N", 0.5, 0.8333, 0.3645], ["N", 0.5, 0.3333, 0.3645], ["N", 0.6667, 0.6667, 0.3645], ["N", 0.8333, 1.0, 0.3645], ["N", 0.6667, 0.1667, 0.3645], ["N", 0.8333, 0.5, 0.3645], ["N", 0.0, 0.8333, 0.3645], ["N", 1.0, 0.3333, 0.3645], ["H", 0.3333, 1.0, 0.3427], ["H", 0.1667, 0.1667, 0.3427], ["H", 0.3333, 0.5, 0.3427], ["H", 0.5, 0.8333, 0.3427], ["H", 0.6667, 0.6667, 0.3427], ["H", 0.6667, 0.1667, 0.3427], ["H", 0.8333, 0.5, 0.3427], ["H", 0.0, 0.8333, 0.3427], ["H", 1.0, 0.3333, 0.3427], ["Ga", 0.0013, 0.498, 0.0004], ["Ga", 0.1672, 0.8291, 0.9993], ["Ga", 0.9996, 0.9975, 0.9988], ["Ga", 0.1676, 0.3306, 0.9989], ["Ga", 0.3323, 0.6606, 0.9985], ["Ga", 0.3354, 0.1667, 0.9991], ["Ga", 0.5008, 0.4974, 0.0007], ["Ga", 0.6684, 0.8288, 0.0006], ["Ga", 0.5009, 0.9978, 0.007], ["Ga", 0.6681, 0.3332, 0.9993], ["Ga", 0.8347, 0.6633, 0.9998], ["Ga", 0.8383, 0.1645, 0.9977], ["N", 0.1682, 0.6647, 0.0135], ["N", 0.3334, 0.9982, 0.0138], ["N", 0.1674, 0.164, 0.013], ["N", 0.3334, 0.4969, 0.0139], ["N", 0.4998, 0.8293, 0.0132], ["N", 0.5007, 0.3301, 0.0138], ["N", 0.6679, 0.6635, 0.0144], ["N", 0.8339, 0.9984, 0.0134], ["N", 0.6706, 0.165, 0.0126], ["N", 0.8347, 0.4969, 0.0141], ["N", 0.0016, 0.8315, 0.0131], ["N", 0.0004, 0.3304, 0.0133], ["Ga", 0.167, 0.6664, 0.0553], ["Ga", 0.3315, 0.9999, 0.0562], ["Ga", 0.1665, 0.1665, 0.055], ["Ga", 0.333, 0.4992, 0.0553], ["Ga", 0.4997, 0.8306, 0.0561], ["Ga", 0.5001, 0.333, 0.0554], ["Ga", 0.6671, 0.6659, 0.0558], ["Ga", 0.834, 0.0003, 0.0552], ["Ga", 0.6696, 0.1687, 0.0558], ["Ga", 0.8339, 0.5001, 0.0555], ["Ga", 0.9999, 0.8331, 0.0551], ["Ga", 0.0004, 0.333, 0.0551], ["N", 0.0, 0.5, 0.0693], ["N", 0.1667, 0.8333, 0.0693], ["N", 0.0, 0.0, 0.0693], ["N", 0.1667, 0.3333, 0.0693], ["N", 0.3333, 0.6667, 0.0693], ["N", 0.3333, 0.1667, 0.0693], ["N", 0.5, 0.5, 0.0693], ["N", 0.6667, 0.8333, 0.0693], ["N", 0.5, 0.0, 0.0693], ["N", 0.6667, 0.3333, 0.0693], ["N", 0.8333, 0.6667, 0.0693], ["N", 0.8333, 0.1667, 0.0693], ["Ga", 0.0, 0.5, 0.1112], ["Ga", 0.1667, 0.8333, 0.1112], ["Ga", 0.0, 0.0, 0.1112], ["Ga", 0.1667, 0.3333, 0.1112], ["Ga", 0.3333, 0.6667, 0.1112], ["Ga", 0.3333, 0.1667, 0.1112], ["Ga", 0.5, 0.5, 0.1112], ["Ga", 0.6667, 0.8333, 0.1112], ["Ga", 0.5, 0.0, 0.1112], ["Ga", 0.6667, 0.3333, 0.1112], ["Ga", 0.8333, 0.6667, 0.1112], ["Ga", 0.8333, 0.1667, 0.1112], ["N", 0.1667, 0.6667, 0.1249], ["N", 0.3333, 1.0, 0.1249], ["N", 0.1667, 0.1667, 0.1249], ["N", 0.3333, 0.5, 0.1249], ["N", 0.5, 0.8333, 0.1249], ["N", 0.5, 0.3333, 0.1249], ["N", 0.6667, 0.6667, 0.1249], ["N", 0.8333, 1.0, 0.1249], ["N", 0.6667, 0.1667, 0.1249], ["N", 0.8333, 0.5, 0.1249], ["N", 0.0, 0.8333, 0.1249], ["N", 1.0, 0.3333, 0.1249], ["Ga", 0.1667, 0.6667, 0.1668], ["Ga", 0.3333, 1.0, 0.1668], ["Ga", 0.1667, 0.1667, 0.1668], ["Ga", 0.3333, 0.5, 0.1668], ["Ga", 0.5, 0.8333, 0.1668], ["Ga", 0.5, 0.3333, 0.1668], ["Ga", 0.6667, 0.6667, 0.1668], ["Ga", 0.8333, 1.0, 0.1668], ["Ga", 0.6667, 0.1667, 0.1668], ["Ga", 0.8333, 0.5, 0.1668], ["Ga", 0.0, 0.8333, 0.1668], ["Ga", 1.0, 0.3333, 0.1668], ["N", 0.0, 0.5, 0.1805], ["N", 0.1667, 0.8333, 0.1805], ["N", 0.0, 0.0, 0.1805], ["N", 0.1667, 0.3333, 0.1805], ["N", 0.3333, 0.6667, 0.1805], ["N", 0.3333, 0.1667, 0.1805], ["N", 0.5, 0.5, 0.1805], ["N", 0.6667, 0.8333, 0.1805], ["N", 0.5, 0.0, 0.1805], ["N", 0.6667, 0.3333, 0.1805], ["N", 0.8333, 0.6667, 0.1805], ["N", 0.8333, 0.1667, 0.1805], ["Ga", 0.0, 0.5, 0.2224], ["Ga", 0.1667, 0.8333, 0.2224], ["Ga", 0.0, 0.0, 0.2224], ["Ga", 0.1667, 0.3333, 0.2224], ["Ga", 0.3333, 0.6667, 0.2224], ["Ga", 0.3333, 0.1667, 0.2224], ["Ga", 0.5, 0.5, 0.2224], ["Ga", 0.6667, 0.8333, 0.2224], ["Ga", 0.5, 0.0, 0.2224], ["Ga", 0.6667, 0.3333, 0.2224], ["Ga", 0.8333, 0.6667, 0.2224], ["Ga", 0.8333, 0.1667, 0.2224], ["N", 0.1667, 0.6667, 0.2361], ["N", 0.3333, 1.0, 0.2361], ["N", 0.1667, 0.1667, 0.2361], ["N", 0.3333, 0.5, 0.2361], ["N", 0.5, 0.8333, 0.2361], ["N", 0.5, 0.3333, 0.2361], ["N", 0.6667, 0.6667, 0.2361], ["N", 0.8333, 1.0, 0.2361], ["N", 0.6667, 0.1667, 0.2361], ["N", 0.8333, 0.5, 0.2361], ["N", 0.0, 0.8333, 0.2361], ["N", 1.0, 0.3333, 0.2361], ["H", 0.3333, 1.0, 0.2579], ["H", 0.1667, 0.1667, 0.2579], ["H", 0.3333, 0.5, 0.2579], ["H", 0.5, 0.8333, 0.2579], ["H", 0.6667, 0.6667, 0.2579], ["H", 0.6667, 0.1667, 0.2579], ["H", 0.8333, 0.5, 0.2579], ["H", 0.0, 0.8333, 0.2579], ["H", 1.0, 0.3333, 0.2579], ["Zn", 0.6996, 0.2678, 0.8835], ["Sc", 0.6673, 0.6489, 0.9388], ["O", 0.9736, 0.3116, 0.699], ["O", 0.1881, 0.1756, 0.6902], ["Sc", 0.1228, 0.7765, 0.8198], ["Sc", 0.0203, 0.1585, 0.713], ["O", 0.0079, 0.7266, 0.7446], ["O", 0.3525, 0.9696, 0.8184], ["O", 0.4902, 0.1788, 0.7421], ["O", 0.9997, 0.5062, 0.6399], ["O", 0.5545, 0.8802, 0.7954], ["Sc", 0.5137, 0.4704, 0.8802], ["O", 0.4838, 0.3293, 0.6867], ["Sc", 0.3841, 0.7458, 0.7737], ["Sc", 0.6581, 0.7936, 0.8816], ["O", 0.5081, 0.4299, 0.7455], ["O", 0.6504, 0.3458, 0.6404], ["O", 0.6771, 0.8198, 0.9615], ["Zn", 0.6512, 0.0619, 0.7791], ["O", 0.4834, 0.6926, 0.7396], ["Sc", 0.6118, 0.341, 0.7706], ["O", 0.538, 0.1624, 0.9091], ["O", 0.6889, 0.9701, 0.9053], ["O", 0.9936, 0.7055, 0.8548], ["O", 0.6542, 0.1717, 0.6907], ["Sc", 0.3309, 0.63, 0.8793], ["O", 0.8773, 0.3594, 0.9078], ["Sc", 0.1957, 0.6874, 0.9349], ["Sc", 0.0122, 0.3497, 0.6563], ["Sc", 0.6738, 0.8539, 0.7223], ["Sc", 0.5116, 0.1767, 0.8294], ["O", 0.0111, 0.9884, 0.6403], ["O", 0.1594, 0.562, 0.8535], ["O", 0.8074, 0.8136, 0.9118], ["O", 0.6813, 0.8543, 0.6409], ["O", 0.8584, 0.1622, 0.958], ["O", 0.9987, 0.9955, 0.9591], ["Sc", 0.3362, 0.8338, 0.6627], ["Sc", 0.8474, 0.8451, 0.6645], ["Sc", 0.5142, 0.9741, 0.8949], ["O", 0.6458, 0.2103, 0.7967], ["O", 0.7143, 0.6635, 0.8607], ["O", 0.3997, 0.5682, 0.7906], ["Sc", 0.3157, 0.0371, 0.7777], ["Sc", 0.1631, 0.9947, 0.941], ["Sc", 0.1835, 0.784, 0.7239], ["O", 0.7699, 0.7636, 0.7458], ["O", 0.4158, 0.2321, 0.795], ["O", 0.1825, 0.502, 0.9123], ["O", 0.5181, 0.348, 0.848], ["Zn", 0.0062, 0.6622, 0.6635], ["O", 0.3477, 0.9999, 0.689], ["O", 0.5241, 0.8604, 0.6886], ["O", 0.9987, 0.6412, 0.911], ["Sc", 0.5051, 0.1803, 0.6631], ["Sc", 0.8133, 0.3495, 0.7107], ["O", 0.8247, 0.5215, 0.6928], ["O", 0.6354, 0.5114, 0.7979], ["Sc", 0.9889, 0.5201, 0.8764], ["O", 0.325, 0.6485, 0.9596], ["O", 0.1791, 0.8357, 0.9598], ["O", 0.5165, 0.0172, 0.6405], ["O", 0.2109, 0.3095, 0.8105], ["Sc", 0.0995, 0.2575, 0.776], ["Sc", 0.8295, 0.4895, 0.9367], ["O", 0.3556, 0.8969, 0.7505], ["Sc", 0.325, 0.3416, 0.6632], ["Sc", 0.5032, 0.6772, 0.6651], ["Sc", 0.506, 0.0289, 0.7211], ["Sc", 0.3591, 0.2481, 0.7257], ["O", 0.4988, 0.4961, 0.9612], ["O", 0.5821, 0.0887, 0.8575], ["O", 0.001, 0.8375, 0.6887], ["O", 0.2022, 0.0483, 0.7437], ["O", 0.6707, 0.3356, 0.9605], ["O", 0.6746, 0.6871, 0.687], ["Sc", 0.0068, 0.3441, 0.9374], ["Sc", 0.0062, 0.5447, 0.7713], ["O", 0.1888, 0.6149, 0.7423], ["Sc", 0.6915, 0.027, 0.6648], ["O", 0.3445, 0.5093, 0.6864], ["O", 0.3294, 0.7946, 0.9042], ["O", 0.8305, 0.993, 0.6923], ["O", 0.8317, 0.6677, 0.6413], ["Sc", 0.0069, 0.9093, 0.759], ["O", 0.3309, 0.1682, 0.6406], ["O", 0.0011, 0.4953, 0.9601], ["O", 0.667, 0.4865, 0.9136], ["O", 0.9688, 0.0771, 0.7527], ["O", 0.8214, 0.6424, 0.9607], ["O", 0.1133, 0.9511, 0.9018], ["O", 0.8122, 0.407, 0.75], ["O", 0.5024, 0.511, 0.6408], ["Sc", 0.8141, 0.9747, 0.938], ["O", 0.5078, 0.6342, 0.9055], ["O", 0.1759, 0.6992, 0.6867], ["O", 0.3393, 0.1542, 0.9598], ["O", 0.8048, 0.42, 0.8557], ["O", 0.6609, 0.0131, 0.7402], ["O", 0.2141, 0.6785, 0.7993], ["Sc", 0.1652, 0.9989, 0.6666], ["O", 0.3801, 0.3511, 0.911], ["Sc", 0.9541, 0.7783, 0.8915], ["Sc", 0.5775, 0.6056, 0.7666], ["Sc", 0.7869, 0.5645, 0.8337], ["Zn", 0.4889, 0.9101, 0.8312], ["O", 0.1811, 0.8484, 0.64], ["Sc", 0.2158, 0.5003, 0.8173], ["Sc", 0.2937, 0.5267, 0.7258], ["O", 0.9398, 0.6171, 0.8025], ["O", 0.3828, 0.5068, 0.8515], ["Zn", 0.8468, 0.6754, 0.7185], ["O", 0.2052, 0.3232, 0.7379], ["O", 0.3676, 0.6988, 0.6389], ["O", 0.1695, 0.338, 0.6386], ["Sc", 0.6672, 0.5067, 0.666], ["Sc", 0.5021, 0.2901, 0.9335], ["O", 0.1103, 0.9184, 0.7937], ["Sc", 0.4215, 0.4042, 0.8172], ["Sc", 0.3345, 0.4771, 0.9364], ["O", 0.05, 0.398, 0.7868], ["O", 0.1669, 0.3375, 0.9593], ["O", 0.8443, 0.1805, 0.6399], ["O", 0.4992, 0.8086, 0.8629]]}, "structure_after_r2scan": {"lattice_angstrom": [[9.567, 5.524, 0.0], [-9.567, 5.524, 0.0], [0.0, 0.0, 46.72]], "sites_fractional": [["Ga", 0.9997, 0.5048, 0.6003], ["Ga", 0.1673, 0.8371, 0.6003], ["Ga", 0.0012, 0.0014, 0.6013], ["Ga", 0.1671, 0.3352, 0.5993], ["Ga", 0.3354, 0.6703, 0.6003], ["Ga", 0.332, 0.1678, 0.6005], ["Ga", 0.5, 0.5029, 0.6008], ["Ga", 0.6674, 0.8378, 0.601], ["Ga", 0.5022, 0.0035, 0.6003], ["Ga", 0.6663, 0.3372, 0.6012], ["Ga", 0.8335, 0.6684, 0.6014], ["Ga", 0.8339, 0.1695, 0.6003], ["N", 0.1681, 0.67, 0.587], ["N", 0.3352, 0.0032, 0.5868], ["N", 0.166, 0.1674, 0.5867], ["N", 0.3343, 0.503, 0.5868], ["N", 0.5025, 0.8378, 0.5865], ["N", 0.4984, 0.3357, 0.587], ["N", 0.667, 0.67, 0.5876], ["N", 0.8352, 0.003, 0.5872], ["N", 0.6679, 0.1713, 0.5871], ["N", 0.8322, 0.5024, 0.587], ["N", 0.9993, 0.8338, 0.5869], ["N", 0.0003, 0.3369, 0.5868], ["Ga", 0.167, 0.6672, 0.5452], ["Ga", 0.3337, 0.0005, 0.5451], ["Ga", 0.1665, 0.1663, 0.545], ["Ga", 0.3338, 0.5006, 0.545], ["Ga", 0.5007, 0.8341, 0.545], ["Ga", 0.4997, 0.3336, 0.5453], ["Ga", 0.6669, 0.6672, 0.5455], ["Ga", 0.8337, 0.0003, 0.5453], ["Ga", 0.6668, 0.1675, 0.5452], ["Ga", 0.8329, 0.5004, 0.5452], ["Ga", 0.9997, 0.8331, 0.5453], ["Ga", 0.9999, 0.3338, 0.545], ["N", 0.0, 0.5, 0.5313], ["N", 0.1667, 0.8333, 0.5313], ["N", 0.0, 0.0, 0.5313], ["N", 0.1667, 0.3333, 0.5313], ["N", 0.3333, 0.6667, 0.5313], ["N", 0.3333, 0.1667, 0.5313], ["N", 0.5, 0.5, 0.5313], ["N", 0.6667, 0.8333, 0.5313], ["N", 0.5, 0.0, 0.5313], ["N", 0.6667, 0.3333, 0.5313], ["N", 0.8333, 0.6667, 0.5313], ["N", 0.8333, 0.1667, 0.5313], ["Ga", 0.0, 0.5, 0.4894], ["Ga", 0.1667, 0.8333, 0.4894], ["Ga", 0.0, 0.0, 0.4894], ["Ga", 0.1667, 0.3333, 0.4894], ["Ga", 0.3333, 0.6667, 0.4894], ["Ga", 0.3333, 0.1667, 0.4894], ["Ga", 0.5, 0.5, 0.4894], ["Ga", 0.6667, 0.8333, 0.4894], ["Ga", 0.5, 0.0, 0.4894], ["Ga", 0.6667, 0.3333, 0.4894], ["Ga", 0.8333, 0.6667, 0.4894], ["Ga", 0.8333, 0.1667, 0.4894], ["N", 0.1667, 0.6667, 0.4757], ["N", 0.3333, 1.0, 0.4757], ["N", 0.1667, 0.1667, 0.4757], ["N", 0.3333, 0.5, 0.4757], ["N", 0.5, 0.8333, 0.4757], ["N", 0.5, 0.3333, 0.4757], ["N", 0.6667, 0.6667, 0.4757], ["N", 0.8333, 1.0, 0.4757], ["N", 0.6667, 0.1667, 0.4757], ["N", 0.8333, 0.5, 0.4757], ["N", 0.0, 0.8333, 0.4757], ["N", 1.0, 0.3333, 0.4757], ["Ga", 0.1667, 0.6667, 0.4338], ["Ga", 0.3333, 1.0, 0.4338], ["Ga", 0.1667, 0.1667, 0.4338], ["Ga", 0.3333, 0.5, 0.4338], ["Ga", 0.5, 0.8333, 0.4338], ["Ga", 0.5, 0.3333, 0.4338], ["Ga", 0.6667, 0.6667, 0.4338], ["Ga", 0.8333, 1.0, 0.4338], ["Ga", 0.6667, 0.1667, 0.4338], ["Ga", 0.8333, 0.5, 0.4338], ["Ga", 0.0, 0.8333, 0.4338], ["Ga", 1.0, 0.3333, 0.4338], ["N", 0.0, 0.5, 0.4201], ["N", 0.1667, 0.8333, 0.4201], ["N", 0.0, 0.0, 0.4201], ["N", 0.1667, 0.3333, 0.4201], ["N", 0.3333, 0.6667, 0.4201], ["N", 0.3333, 0.1667, 0.4201], ["N", 0.5, 0.5, 0.4201], ["N", 0.6667, 0.8333, 0.4201], ["N", 0.5, 0.0, 0.4201], ["N", 0.6667, 0.3333, 0.4201], ["N", 0.8333, 0.6667, 0.4201], ["N", 0.8333, 0.1667, 0.4201], ["Ga", 0.0, 0.5, 0.3782], ["Ga", 0.1667, 0.8333, 0.3782], ["Ga", 0.0, 0.0, 0.3782], ["Ga", 0.1667, 0.3333, 0.3782], ["Ga", 0.3333, 0.6667, 0.3782], ["Ga", 0.3333, 0.1667, 0.3782], ["Ga", 0.5, 0.5, 0.3782], ["Ga", 0.6667, 0.8333, 0.3782], ["Ga", 0.5, 0.0, 0.3782], ["Ga", 0.6667, 0.3333, 0.3782], ["Ga", 0.8333, 0.6667, 0.3782], ["Ga", 0.8333, 0.1667, 0.3782], ["N", 0.1667, 0.6667, 0.3645], ["N", 0.3333, 1.0, 0.3645], ["N", 0.1667, 0.1667, 0.3645], ["N", 0.3333, 0.5, 0.3645], ["N", 0.5, 0.8333, 0.3645], ["N", 0.5, 0.3333, 0.3645], ["N", 0.6667, 0.6667, 0.3645], ["N", 0.8333, 1.0, 0.3645], ["N", 0.6667, 0.1667, 0.3645], ["N", 0.8333, 0.5, 0.3645], ["N", 0.0, 0.8333, 0.3645], ["N", 1.0, 0.3333, 0.3645], ["H", 0.3333, 1.0, 0.3427], ["H", 0.1667, 0.1667, 0.3427], ["H", 0.3333, 0.5, 0.3427], ["H", 0.5, 0.8333, 0.3427], ["H", 0.6667, 0.6667, 0.3427], ["H", 0.6667, 0.1667, 0.3427], ["H", 0.8333, 0.5, 0.3427], ["H", 0.0, 0.8333, 0.3427], ["H", 1.0, 0.3333, 0.3427], ["Ga", 0.9994, 0.4976, 0.0003], ["Ga", 0.165, 0.8289, 0.9994], ["Ga", 0.9974, 0.9974, 0.9988], ["Ga", 0.1656, 0.3302, 0.9988], ["Ga", 0.33, 0.6602, 0.9984], ["Ga", 0.3338, 0.1663, 0.9994], ["Ga", 0.4982, 0.4968, 0.0007], ["Ga", 0.6665, 0.8284, 0.0005], ["Ga", 0.4993, 0.9979, 0.0067], ["Ga", 0.6662, 0.3331, 0.9995], ["Ga", 0.8324, 0.6632, 0.9996], ["Ga", 0.8362, 0.1638, 0.9977], ["N", 0.1662, 0.6645, 0.0136], ["N", 0.3319, 0.9977, 0.0139], ["N", 0.1656, 0.1638, 0.013], ["N", 0.3313, 0.4966, 0.0139], ["N", 0.498, 0.8291, 0.0132], ["N", 0.4991, 0.3302, 0.0139], ["N", 0.6659, 0.663, 0.0143], ["N", 0.8321, 0.9979, 0.0135], ["N", 0.6692, 0.1651, 0.0128], ["N", 0.8334, 0.4974, 0.014], ["N", 0.9995, 0.8314, 0.0131], ["N", 0.9987, 0.3301, 0.0133], ["Ga", 0.1666, 0.6663, 0.0552], ["Ga", 0.3313, 0.9999, 0.0561], ["Ga", 0.1662, 0.1666, 0.0549], ["Ga", 0.3327, 0.4991, 0.0552], ["Ga", 0.4995, 0.8307, 0.0559], ["Ga", 0.4998, 0.3331, 0.0554], ["Ga", 0.6668, 0.6658, 0.0556], ["Ga", 0.8339, 0.0003, 0.0551], ["Ga", 0.6694, 0.1686, 0.0556], ["Ga", 0.8337, 0.5002, 0.0554], ["Ga", 0.9995, 0.8331, 0.0549], ["Ga", 0.0002, 0.333, 0.055], ["N", 0.0, 0.5, 0.0693], ["N", 0.1667, 0.8333, 0.0693], ["N", 0.0, 0.0, 0.0693], ["N", 0.1667, 0.3333, 0.0693], ["N", 0.3333, 0.6667, 0.0693], ["N", 0.3333, 0.1667, 0.0693], ["N", 0.5, 0.5, 0.0693], ["N", 0.6667, 0.8333, 0.0693], ["N", 0.5, 0.0, 0.0693], ["N", 0.6667, 0.3333, 0.0693], ["N", 0.8333, 0.6667, 0.0693], ["N", 0.8333, 0.1667, 0.0693], ["Ga", 0.0, 0.5, 0.1112], ["Ga", 0.1667, 0.8333, 0.1112], ["Ga", 0.0, 0.0, 0.1112], ["Ga", 0.1667, 0.3333, 0.1112], ["Ga", 0.3333, 0.6667, 0.1112], ["Ga", 0.3333, 0.1667, 0.1112], ["Ga", 0.5, 0.5, 0.1112], ["Ga", 0.6667, 0.8333, 0.1112], ["Ga", 0.5, 0.0, 0.1112], ["Ga", 0.6667, 0.3333, 0.1112], ["Ga", 0.8333, 0.6667, 0.1112], ["Ga", 0.8333, 0.1667, 0.1112], ["N", 0.1667, 0.6667, 0.1249], ["N", 0.3333, 1.0, 0.1249], ["N", 0.1667, 0.1667, 0.1249], ["N", 0.3333, 0.5, 0.1249], ["N", 0.5, 0.8333, 0.1249], ["N", 0.5, 0.3333, 0.1249], ["N", 0.6667, 0.6667, 0.1249], ["N", 0.8333, 1.0, 0.1249], ["N", 0.6667, 0.1667, 0.1249], ["N", 0.8333, 0.5, 0.1249], ["N", 0.0, 0.8333, 0.1249], ["N", 1.0, 0.3333, 0.1249], ["Ga", 0.1667, 0.6667, 0.1668], ["Ga", 0.3333, 1.0, 0.1668], ["Ga", 0.1667, 0.1667, 0.1668], ["Ga", 0.3333, 0.5, 0.1668], ["Ga", 0.5, 0.8333, 0.1668], ["Ga", 0.5, 0.3333, 0.1668], ["Ga", 0.6667, 0.6667, 0.1668], ["Ga", 0.8333, 1.0, 0.1668], ["Ga", 0.6667, 0.1667, 0.1668], ["Ga", 0.8333, 0.5, 0.1668], ["Ga", 0.0, 0.8333, 0.1668], ["Ga", 1.0, 0.3333, 0.1668], ["N", 0.0, 0.5, 0.1805], ["N", 0.1667, 0.8333, 0.1805], ["N", 0.0, 0.0, 0.1805], ["N", 0.1667, 0.3333, 0.1805], ["N", 0.3333, 0.6667, 0.1805], ["N", 0.3333, 0.1667, 0.1805], ["N", 0.5, 0.5, 0.1805], ["N", 0.6667, 0.8333, 0.1805], ["N", 0.5, 0.0, 0.1805], ["N", 0.6667, 0.3333, 0.1805], ["N", 0.8333, 0.6667, 0.1805], ["N", 0.8333, 0.1667, 0.1805], ["Ga", 0.0, 0.5, 0.2224], ["Ga", 0.1667, 0.8333, 0.2224], ["Ga", 0.0, 0.0, 0.2224], ["Ga", 0.1667, 0.3333, 0.2224], ["Ga", 0.3333, 0.6667, 0.2224], ["Ga", 0.3333, 0.1667, 0.2224], ["Ga", 0.5, 0.5, 0.2224], ["Ga", 0.6667, 0.8333, 0.2224], ["Ga", 0.5, 0.0, 0.2224], ["Ga", 0.6667, 0.3333, 0.2224], ["Ga", 0.8333, 0.6667, 0.2224], ["Ga", 0.8333, 0.1667, 0.2224], ["N", 0.1667, 0.6667, 0.2361], ["N", 0.3333, 1.0, 0.2361], ["N", 0.1667, 0.1667, 0.2361], ["N", 0.3333, 0.5, 0.2361], ["N", 0.5, 0.8333, 0.2361], ["N", 0.5, 0.3333, 0.2361], ["N", 0.6667, 0.6667, 0.2361], ["N", 0.8333, 1.0, 0.2361], ["N", 0.6667, 0.1667, 0.2361], ["N", 0.8333, 0.5, 0.2361], ["N", 0.0, 0.8333, 0.2361], ["N", 1.0, 0.3333, 0.2361], ["H", 0.3333, 1.0, 0.2579], ["H", 0.1667, 0.1667, 0.2579], ["H", 0.3333, 0.5, 0.2579], ["H", 0.5, 0.8333, 0.2579], ["H", 0.6667, 0.6667, 0.2579], ["H", 0.6667, 0.1667, 0.2579], ["H", 0.8333, 0.5, 0.2579], ["H", 0.0, 0.8333, 0.2579], ["H", 1.0, 0.3333, 0.2579], ["Zn", 0.6884, 0.2641, 0.8835], ["Sc", 0.6598, 0.6458, 0.9386], ["O", 0.9599, 0.3004, 0.6991], ["O", 0.1812, 0.1703, 0.6904], ["Sc", 0.1128, 0.7649, 0.8198], ["Sc", 0.0111, 0.1511, 0.7135], ["O", 1.0, 0.7127, 0.7446], ["O", 0.3401, 0.9584, 0.8183], ["O", 0.4802, 0.1721, 0.7418], ["O", 0.9942, 0.5013, 0.6399], ["O", 0.5478, 0.8766, 0.7955], ["Sc", 0.5017, 0.4649, 0.8796], ["O", 0.4775, 0.3244, 0.6867], ["Sc", 0.3774, 0.7395, 0.7741], ["Sc", 0.6481, 0.7876, 0.8815], ["O", 0.4875, 0.4224, 0.7458], ["O", 0.6436, 0.3418, 0.6403], ["O", 0.6721, 0.8183, 0.9615], ["Zn", 0.6443, 0.058, 0.7786], ["O", 0.4829, 0.6924, 0.7405], ["Sc", 0.6005, 0.3317, 0.7706], ["O", 0.5305, 0.1576, 0.9096], ["O", 0.6805, 0.965, 0.9054], ["O", 0.9804, 0.7005, 0.8549], ["O", 0.6447, 0.1646, 0.6905], ["Sc", 0.3202, 0.6259, 0.879], ["O", 0.8692, 0.3583, 0.9082], ["Sc", 0.1873, 0.6847, 0.935], ["Sc", 0.0058, 0.3456, 0.657], ["Sc", 0.6705, 0.8517, 0.723], ["Sc", 0.4947, 0.1676, 0.8293], ["O", 0.0035, 0.9835, 0.6404], ["O", 0.1493, 0.5619, 0.8531], ["O", 0.7988, 0.8091, 0.9115], ["O", 0.6736, 0.8494, 0.6411], ["O", 0.8542, 0.1595, 0.9582], ["O", 0.9933, 0.9924, 0.9592], ["Sc", 0.3285, 0.8299, 0.6626], ["Sc", 0.8385, 0.8408, 0.6644], ["Sc", 0.5058, 0.9691, 0.8949], ["O", 0.6313, 0.2014, 0.7969], ["O", 0.6965, 0.6534, 0.8605], ["O", 0.3888, 0.5597, 0.7901], ["Sc", 0.3037, 0.0261, 0.7776], ["Sc", 0.1589, 0.9948, 0.9412], ["Sc", 0.1757, 0.7644, 0.7248], ["O", 0.7652, 0.7564, 0.7458], ["O", 0.4024, 0.2221, 0.7949], ["O", 0.1744, 0.4997, 0.9124], ["O", 0.5023, 0.339, 0.848], ["Zn", 0.9957, 0.6553, 0.6633], ["O", 0.3419, 0.9975, 0.6885], ["O", 0.5153, 0.8555, 0.6888], ["O", 0.9915, 0.6404, 0.9112], ["Sc", 0.4976, 0.1756, 0.6631], ["Sc", 0.8018, 0.3395, 0.7109], ["O", 0.8163, 0.5136, 0.6929], ["O", 0.6248, 0.502, 0.7977], ["Sc", 0.9784, 0.5186, 0.8763], ["O", 0.3179, 0.6465, 0.9598], ["O", 0.1743, 0.835, 0.96], ["O", 0.5099, 0.0128, 0.6404], ["O", 0.1988, 0.3005, 0.8107], ["Sc", 0.0835, 0.2435, 0.7767], ["Sc", 0.8219, 0.4868, 0.9366], ["O", 0.3471, 0.8882, 0.7505], ["Sc", 0.3178, 0.3367, 0.6636], ["Sc", 0.4941, 0.6717, 0.666], ["Sc", 0.4955, 0.0214, 0.7207], ["Sc", 0.3459, 0.237, 0.7257], ["O", 0.4919, 0.4942, 0.9613], ["O", 0.5708, 0.0844, 0.8575], ["O", 0.9906, 0.8348, 0.6892], ["O", 0.1914, 0.0403, 0.7437], ["O", 0.6644, 0.3337, 0.9608], ["O", 0.6671, 0.6818, 0.687], ["Sc", 0.0001, 0.3426, 0.9374], ["Sc", 0.9952, 0.533, 0.7716], ["O", 0.1858, 0.6007, 0.7423], ["Sc", 0.6847, 0.0234, 0.6652], ["O", 0.3388, 0.5023, 0.6879], ["O", 0.321, 0.7913, 0.9044], ["O", 0.8217, 0.9869, 0.6922], ["O", 0.8264, 0.6628, 0.6414], ["Sc", 0.9975, 0.8979, 0.7584], ["O", 0.3238, 0.1649, 0.6407], ["O", 0.995, 0.4939, 0.9602], ["O", 0.6584, 0.4827, 0.9139], ["O", 0.9542, 0.0641, 0.7529], ["O", 0.8141, 0.6402, 0.9608], ["O", 0.1071, 0.9512, 0.9022], ["O", 0.7999, 0.3954, 0.7504], ["O", 0.495, 0.5068, 0.6411], ["Sc", 0.8079, 0.9715, 0.9376], ["O", 0.4973, 0.629, 0.9056], ["O", 0.1654, 0.695, 0.6861], ["O", 0.3347, 0.1536, 0.9602], ["O", 0.7926, 0.4163, 0.8565], ["O", 0.6545, 0.0115, 0.7398], ["O", 0.202, 0.6672, 0.7984], ["Sc", 0.157, 0.9931, 0.667], ["O", 0.3714, 0.3471, 0.9113], ["Sc", 0.9493, 0.7787, 0.8916], ["Sc", 0.572, 0.6, 0.7667], ["Sc", 0.7755, 0.5586, 0.8335], ["Zn", 0.485, 0.9089, 0.8313], ["O", 0.1756, 0.8465, 0.6398], ["Sc", 0.2036, 0.4916, 0.8172], ["Sc", 0.2972, 0.5146, 0.7284], ["O", 0.9293, 0.6045, 0.803], ["O", 0.3682, 0.4999, 0.8515], ["Zn", 0.8434, 0.6722, 0.7176], ["O", 0.1898, 0.3081, 0.7387], ["O", 0.3602, 0.6935, 0.6392], ["O", 0.1628, 0.3343, 0.6389], ["Sc", 0.6589, 0.5005, 0.6663], ["Sc", 0.4959, 0.2883, 0.9336], ["O", 0.0988, 0.9052, 0.7932], ["Sc", 0.408, 0.3952, 0.8166], ["Sc", 0.3278, 0.4754, 0.9361], ["O", 0.036, 0.3856, 0.7875], ["O", 0.1608, 0.337, 0.9595], ["O", 0.8386, 0.1768, 0.6402], ["O", 0.4903, 0.8049, 0.8632]]}, "definitions": "The barrier for holes is the channel's valence edge less the insulator's, and that for electrons is the insulator's conduction edge less the channel's. By our own rule, the glass's valence edge passes over one filled level for every 20 anions, which in oxides usually puts it 0.2 to 0.7 eV under the highest, and with nitrogen can put it further. Its conduction edge passes over up to as many empty levels that are spread over fewer than ten atoms.", "run_times": ["r²SCAN and HSE06 on the channel's crystal (4 atoms): 11 s on 16 vCPUs (Intel Xeon).", "melt, quench and vibrations of the glass with PET-MAD, 6 runs (108 atoms): 1,256 to 1,383 s each on 4 vCPUs (Intel Xeon).", "r²SCAN relaxation of the glass in the DFT code, 6 runs (108 atoms): 131 to 794 s each on 16 vCPUs (AMD EPYC, Intel Xeon).", "levels of the glass in the DFT code, once with HSE06 and twice with dielectric-dependent PBE0, 6 runs (108 atoms): 281 to 437 s each on 16 vCPUs (AMD EPYC, Intel Xeon).", "melt and quench of the insulator on the channel with PET-MAD, 10 runs (292 atoms): 630 to 2,681 s each on 16 vCPUs (AMD EPYC, Intel Xeon).", "r²SCAN relaxation of the stack in the DFT code, 10 runs (382 atoms): 422 to 757 s each on 16 vCPUs (AMD EPYC, Intel Xeon)."]}